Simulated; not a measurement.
{"formula": "Mg2Ag3Au3", "space_group": "Immm", "property": "electric field gradients and quadrupole couplings", "method": {"name": "r²SCAN", "program": "dft", "known_error": "In our tests on 74 crystals, 83 quadrupole couplings of various elements lay typically 10% from the measured ones, and within 25% four times in five, though small ones can be far off."}, "notes": ["Spin–orbit coupling is left out, which can move the gradients at and beside Au. In our tests it moved some heavy elements' by next to nothing, and Bi's in Bi₂Se₃ by over half."], "caution": "Some of these results are doubtful; see the notes after them.", "structure": {"cell": {"a": 4.799, "b": 4.792, "c": 12.187}, "sites": [["Mg", "4i", 0, 0, 0.2529], ["Ag", "2a", 0, 0, 0], ["Ag", "4j", 0.5, 0, 0.3769], ["Au", "2c", 0.5, 0.5, 0], ["Au", "4j", 0.5, 0, 0.1335]], "relaxed_in": "r²SCAN", "starting_structure": "a calculated one from the Alexandria database"}, "values": {"sites": null}, "ground_state": {"method": "r²SCAN", "program": "dft", "energy_above_hull_meV_per_atom": 65, "magnetic_order": "none"}, "notes_on_the_results": {"notes": ["The gradients are for atoms at rest. Vzz is the tensor's principal value of largest size, in 10²¹ V/m², and η its asymmetry. C_Q is the size of eQVzz/h, for ¹⁹⁷Au, which has spin 3/2 and Q = +547 mb (Stone, IAEA, INDC(NDS)-0833, 2021). A site's number counts its element's sites in the structure's order. None is given as a value, since a gradient at Au didn't settle.", "The gradient at Au1 didn't settle, since its Vzz of about −1.49 changes by 0.51 on a coarser mesh of k-points.", "At Au2, Vzz = ±6.09 and η = 0.98, so ¹⁹⁷Au has C_Q = 80.6 MHz and its NQR line at 46.2 MHz. A coarser mesh of k-points changes it by 7%.", "By Löwdin's projections, Au2's d orbitals hold 9.81 electrons, and dxy + dx²−y² − (dxz + dyz)/2 − dz² is −0.01, with z along the axis of Vzz. These counts move charge from anions to cations, so they compare only between sites with like neighbours, and to about 0.03 electron. A positive imbalance makes Vzz more positive, but uneven p orbitals, which aren't counted, often outweigh it.", "Vzz at other sites: Mg −0.16 (with η = 0.91, so of unsure sign), Ag1 −1.34, Ag2 −3.91 (with η = 0.90, so of unsure sign).", "At another element's site that isn't called unsure, a coarser mesh of k-points may change the gradient by up to a quarter, or by 0.04 × 10²¹ V/m² where it is small."]}, "run_times": {"this_property": ["r²SCAN single point with electric field gradients, 2 runs (8 atoms, 800 eV cutoff): 43 s (1,600 k-points) and 58 s (3,087 k-points) on 16 vCPUs (AMD EPYC).", "r²SCAN single point (8 atoms, 768 k-points): 49 s on 16 vCPUs (AMD EPYC).", "Together these used 40 vCPU-minutes."]}}